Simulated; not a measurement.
{"formula": "ScHfTe4", "space_group": "P2/m", "property": "orbital make-up of the electronic states", "method": {"name": "r²SCAN+rVV10, with Löwdin's projections of the states", "program": "our DFT code", "known_error": "In our tests on 61 crystals, our DFT code and VASP agreed within 0.05 eV on a centre and 1 point on a share nine times in ten, but another choice of orbitals often changes a share by 10 to 60% of itself, and typically moves a centre by 0.1 eV, or by 0.3 for an early metal's d and 0.7 for a metal's p."}, "notes": ["Our DFT code projects the states on free atoms' orbitals, made orthogonal by Löwdin's method, and our own script averages over energy, so counts and shares are approximate.", "A shell's centre is the mean energy of the middle 80% of its filled states, over all its element's atoms, and its marks are the means around their 10% and 90% points. Its count includes its share of the bonds, so a formally empty shell has one too.", "Energies are from the Fermi level, and states are counted down to −17 eV. A shell may have gaps between its marks, so its centre is a mean and needn't be a level. Weight in a distant band can pull a mark far out, and the centre too.", "Densities of states are of both spins, and are converged to about 5%, except beside narrow peaks and in dips. Those at the Fermi level are averaged over about 0.1 eV, so beside a steep edge they take in its tail.", "The rest of the states lies in shells that aren't named, such as most elements' outer s, or in no orbital, as between the atoms. Most metals' empty p shells aren't projected on, so their neighbours' counts and shares take in part of that weight.", "The d shell of Sc is wide enough to take in part of the neighbours' states, so its weight in the filled states and at the Fermi level can be too high.", "These states are calculated without spin–orbit coupling, which would split Hf 5d and Te 5p."], "values": {"filled_shells": {"Sc 3d": {"electrons_per_atom": 1.8, "centre_eV": -1.72, "lower_mark_eV": null, "upper_mark_eV": -0.6}, "Hf 5d": {"electrons_per_atom": 2.8, "centre_eV": null, "lower_mark_eV": null, "upper_mark_eV": -0.9}, "Te 5s": {"electrons_per_atom": 1.8, "centre_eV": -10.47, "lower_mark_eV": -11.2, "upper_mark_eV": -8.0}, "Te 5p": {"electrons_per_atom": 4.4, "centre_eV": -2.01, "lower_mark_eV": -3.7, "upper_mark_eV": -0.6}}, "states_at_the_fermi_level_per_eV_per_atom": 0.34, "mean_states_per_eV_per_atom_in_ranges_from_the_fermi_level": {"−1.5 to 0 eV": 0.96, "−0.3 to 0 eV": 0.42, "0 to 0.3 eV": 0.28, "0 to 1.5 eV": 0.19}, "shares_at_the_fermi_level_percent": {"Te 5p": 81, "Hf 5d": 8, "Sc 3d": 7, "Te 5s": 1, "the rest": 2}, "states_at_the_fermi_level_per_eV_per_atom_of_its_element": {"Sc 3d": 0.15, "Hf 5d": 0.17, "Te 5s": 0.006, "Te 5p": 0.42}}, "structure": {"cell": {"a": 6.659, "b": 3.971, "c": 6.902, "beta": 90.19}, "sites": [["Sc", "1a", 0, 0, 0], ["Hf", "1f", 0, 0.5, 0.5], ["Te", "2m", 0.262, 0, 0.3366], ["Te", "2n", 0.2615, 0.5, 0.8302]], "relaxed_in": "r²SCAN+rVV10", "starting_structure": "a calculated one from the Alexandria database"}, "ground_state": {"method": "r²SCAN+rVV10", "program": "our DFT code", "energy_above_hull_meV_per_atom": 45, "magnetic_order": "none"}, "notes_on_the_results": {"notes": ["Part of Hf 5d lies far down, among the s bands, which pull its lower mark down to −8.2 eV, and can pull its centre too, which comes out at −2.54 eV, so neither is given as a value.", "Part of Sc 3d lies far down, among the s bands, which pull its lower mark down to −6.7 eV, so that isn't given as a value.", "Within 1.5 eV of the Fermi level the density of states, per eV and atom and averaged over about 0.1 eV, is highest (1.39) at −1.15 eV. It stays above half of that from −2.38 to −0.43 eV, which reaches beyond those 1.5 eV. Within 1.5 eV of the Fermi level it is lowest (0.019) at +0.95 eV."]}, "run_times": {"this_property": ["Our DFT code, r²SCAN+rVV10 single point with density of states (6 atoms, 270 k-points, 1,700-point k-mesh for the density of states): 29 s on 16 vCPUs (AMD EPYC)."]}}